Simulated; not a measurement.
{"material": "amorphous Y₀.₈Pr₀.₂O₁.₅ on monolayer MoS₂", "family": "amorphous insulators on monolayer channels", "design": {"channel": "MoS2", "host": "Y", "guest": "Pr", "share": 0.2, "nitrogen": 0}, "what": "one periodic stack of partly crystallised Y₀.₈Pr₀.₂O₁.₅ and monolayer MoS₂, with two interfaces", "formula": "Mo12Pr9Y35H8O70S24", "method": "A stack is periodic, with one perfect trigonal prismatic sheet of 12 formula units between the two faces of a film of the insulator. The film was melted and quenched alone by the learned potential PET-MAD, with every mass set to 25 u, and four hydrogens on each face, which extra anions balance (two H₂O in an oxide). Restraints kept it within 21 Å, the anions apart, and each hydrogen on an anion near its face. That potential, with D3's dispersion, laid the sheet on the film and set the stack's height. Then r²SCAN+rVV10 relaxed its atoms for up to about eight steps at Γ, and r²SCAN at one other k-point lined up the sheet and the film's middle by the potentials at their atoms. The insulator's edges are medians over 6 cells of the glass alone, which PET-MAD quenched and r²SCAN relaxed. They are from PBE0 with 1/ε∞ of exact exchange, in one snapshot of PET-MAD's zero-point and 300 K vibrations. The sheet is cut from the 2H crystal, as r²SCAN+rVV10 relaxes that. Its edges are the free sheet's in HSE06, each moved as spin–orbit coupling moves r²SCAN's. The code is our DFT code, but for the crystal, the spin–orbit shifts and the glass's ε∞, which are VASP's.", "check_against_measurements": {"summary": "This method failed its check, against 20 barriers for holes by photoemission on MoS₂ and WS₂ of one or more layers. A change of insulator was 1.31 eV off (root mean square), where 0.5 was allowed and predicting no change gives 1.28. The values were 1.0 eV off, and the worst, one each of TiO₂ and ZnO, 2.5 eV. Three changes of channel on silica were 0.95 eV off, against 0.57. Six conduction edges by internal photoemission were from 0.4 eV too low to 1.4 eV too high. These figures are from before hydrogen was tethered to the anions in the melt. The channel's gap, which the barrier for electrons subtracts, is unchecked, as are the density, the permittivity and the bonds.", "properties": {}}, "known_limit": "Where our DFT code holds a lanthanide's 4f shell in the core, it uses pslibrary's PAW files with an added f projector. That projector was set by agreement with VASP, so a repeat in VASP isn't wholly independent.", "caveats": ["The barriers rest on the dipoles of the film's faces, which the potential and the assumed amount of hydrogen set, and the standard errors leave that out. The potential feels no long-range field, and nothing keeps a film unpolarised. So a stack's barriers are for the film's middle, between faces whose own can differ by 2 eV. An insulator that is grown on a sheet may meet it quite differently, and its screening of the sheet's gap isn't included.", "A stack has a gap if r²SCAN gives it over 0.3 eV at its one k-point. The others are averaged in, and the mean is unsound if they are the majority.", "The learned potential treated Pr as La. DFT has Pr with its 4f shell in the core, so the edges leave out any 4f levels.", "By our own rule, a cell is partly crystallised if its cations' strongest Bragg peak is over half a perfect crystal's. Glassy ones have 0.15 to 0.4 of it, and some lie between.", "The hybrid's gaps of these glasses can miss those of real films by about 2 eV either way. Silica's is 9.9 eV against a measured 8.9 (Afanas'ev and Stesmans, 2000).", "The quick quench leaves defects in some films, such as molecules of water, or silicon with under four anions."], "this_stack": {"electron_barrier_ev": 3.667, "hole_barrier_ev": -0.325, "r2scan_gap_at_one_k_point_ev": 0.715}, "mean_of_all_stacks": {"electron_barrier_ev": 3.466, "hole_barrier_ev": -0.124, "percent_with_a_gap": 100.0}, "partly_crystallised": true, "strongest_bragg_peak_of_the_cations": 0.709, "closest_pair_across_without_hydrogen": {"atoms": "S–O", "angstrom": 2.94}, "hydrogens_on_no_anion": 0, "oxygens_with_two_or_more_hydrogens": 0, "quench_ps": 14.7, "structure_from_learned_potential": {"lattice_angstrom": [[11.0, 0.0, 0.0], [-5.5, 9.526, 0.0], [0.0, 0.0, 26.524]], "sites_fractional": [["Mo", 0.1765, 0.6567, 0.0577], ["S", 0.8409, 0.3229, 0.0002], ["S", 0.8414, 0.3243, 0.1178], ["Mo", 0.3418, 0.9913, 0.0582], ["S", 0.0079, 0.6563, 0.9994], ["S", 0.0095, 0.6565, 0.115], ["Mo", 0.1754, 0.1586, 0.0578], ["S", 0.8418, 0.8245, 0.9992], ["S", 0.8421, 0.8253, 0.116], ["Mo", 0.341, 0.4897, 0.0581], ["S", 0.0087, 0.1589, 0.9994], ["S", 0.0089, 0.1589, 0.116], ["Mo", 0.5093, 0.8249, 0.0583], ["S", 0.1746, 0.4897, 0.9992], ["S", 0.1758, 0.4918, 0.1169], ["Mo", 0.5081, 0.3241, 0.0588], ["S", 0.1755, 0.9915, 0.9992], ["S", 0.1746, 0.9919, 0.1159], ["Mo", 0.6763, 0.6568, 0.0582], ["S", 0.3429, 0.3243, 0.9996], ["S", 0.341, 0.324, 0.117], ["Mo", 0.8421, 0.9918, 0.0579], ["S", 0.51, 0.6577, 0.0003], ["S", 0.5094, 0.6569, 0.1158], ["Mo", 0.6749, 0.1571, 0.0591], ["S", 0.3425, 0.8249, 0.9994], ["S", 0.3418, 0.825, 0.1167], ["Mo", 0.8397, 0.489, 0.0584], ["S", 0.5093, 0.1581, 0.0002], ["S", 0.5077, 0.1567, 0.1175], ["Mo", 0.0084, 0.8247, 0.0575], ["S", 0.6742, 0.4894, 0.9998], ["S", 0.6748, 0.4909, 0.1173], ["Mo", 0.009, 0.3251, 0.0585], ["S", 0.6751, 0.992, 0.9997], ["S", 0.6757, 0.9907, 0.1171], ["O", 0.6647, 0.1109, 0.2452], ["Y", 0.3173, 0.7184, 0.4702], ["O", 0.0701, 0.265, 0.7415], ["Y", 0.179, 0.0665, 0.2883], ["O", 0.8925, 0.1904, 0.6345], ["O", 0.8035, 0.2281, 0.4995], ["O", 0.5791, 0.8397, 0.65], ["O", 0.0872, 0.3999, 0.4027], ["O", 0.5641, 0.194, 0.3989], ["O", 0.5567, 0.5749, 0.5124], ["O", 0.4774, 0.9766, 0.4694], ["Y", 0.9573, 0.0446, 0.765], ["Y", 0.3483, 0.6978, 0.8184], ["O", 0.6977, 0.8958, 0.4393], ["O", 0.4125, 0.3078, 0.7075], ["O", 0.2534, 0.9491, 0.2375], ["Y", 0.2971, 0.9995, 0.7697], ["O", 0.9598, 0.7713, 0.6018], ["Y", 0.1635, 0.9319, 0.6416], ["O", 0.0659, 0.0624, 0.6157], ["O", 0.7188, 0.7011, 0.2429], ["Pr", 0.8524, 0.3496, 0.3695], ["O", 0.5795, 0.5605, 0.3384], ["O", 0.8311, 0.7432, 0.3894], ["O", 0.4001, 0.3732, 0.4206], ["Y", 0.122, 0.2934, 0.6047], ["Pr", 0.5036, 0.3283, 0.6256], ["O", 0.8854, 0.1301, 0.8257], ["O", 0.6464, 0.5969, 0.6295], ["O", 0.4147, 0.7011, 0.3986], ["Y", 0.0262, 0.9853, 0.5247], ["O", 0.928, 0.5144, 0.6417], ["Y", 0.6715, 0.0822, 0.8004], ["O", 0.4245, 0.8456, 0.3098], ["O", 0.6197, 0.0852, 0.5805], ["Y", 0.2223, 0.6843, 0.6908], ["O", 0.0821, 0.5417, 0.7534], ["Pr", 0.5683, 0.9701, 0.3828], ["O", 0.8041, 0.3088, 0.7806], ["O", 0.5404, 0.5358, 0.7682], ["Y", 0.6517, 0.3001, 0.478], ["O", 0.0379, 0.1256, 0.3315], ["O", 0.9024, 0.7676, 0.4938], ["O", 0.9845, 0.598, 0.3551], ["O", 0.8966, 0.5829, 0.2371], ["Y", 0.7528, 0.6553, 0.552], ["O", 0.2346, 0.4908, 0.6569], ["O", 0.7201, 0.8886, 0.3205], ["O", 0.8341, 0.8599, 0.7063], ["O", 0.9288, 0.3273, 0.2849], ["O", 0.6603, 0.2739, 0.677], ["Y", 0.8501, 0.6598, 0.6749], ["O", 0.0077, 0.0557, 0.2293], ["Y", 0.3933, 0.9811, 0.5522], ["Y", 0.857, 0.1019, 0.2829], ["Y", 0.1762, 0.2588, 0.3903], ["Y", 0.5048, 0.328, 0.3497], ["O", 0.4403, 0.7354, 0.2233], ["Y", 0.014, 0.6836, 0.7862], ["Y", 0.8811, 0.9588, 0.3871], ["O", 0.0013, 0.8469, 0.2955], ["O", 0.2405, 0.8126, 0.8087], ["O", 0.2352, 0.7808, 0.6089], ["Y", 0.7856, 0.353, 0.2415], ["O", 0.3776, 0.6557, 0.7363], ["Y", 0.8078, 0.3006, 0.585], ["Y", 0.5552, 0.0356, 0.6645], ["Y", 0.0092, 0.3584, 0.8155], ["O", 0.7444, 0.4435, 0.5507], ["O", 0.4559, 0.8048, 0.5388], ["O", 0.7113, 0.0366, 0.7248], ["O", 0.0801, 0.6054, 0.4886], ["O", 0.0757, 0.0673, 0.4379], ["O", 0.3506, 0.6199, 0.8923], ["Y", 0.606, 0.7879, 0.7307], ["O", 0.2171, 0.8051, 0.4096], ["O", 0.1161, 0.2306, 0.5227], ["O", 0.1954, 0.9354, 0.518], ["O", 0.248, 0.4462, 0.8163], ["Y", 0.447, 0.9426, 0.2369], ["Pr", 0.9064, 0.3483, 0.7025], ["O", 0.3607, 0.921, 0.7049], ["Y", 0.8213, 0.6366, 0.3153], ["Pr", 0.3081, 0.0455, 0.4367], ["O", 0.0324, 0.4193, 0.5686], ["O", 0.509, 0.1528, 0.7937], ["O", 0.7991, 0.1209, 0.3665], ["Y", 0.3023, 0.4247, 0.732], ["O", 0.0758, 0.7793, 0.7054], ["O", 0.282, 0.5189, 0.4993], ["O", 0.0878, 0.9647, 0.786], ["Pr", 0.0033, 0.8052, 0.2143], ["Y", 0.6708, 0.9804, 0.5124], ["O", 0.7056, 0.3906, 0.3098], ["O", 0.5686, 0.8496, 0.8051], ["O", 0.4393, 0.2102, 0.5101], ["Y", 0.3571, 0.3666, 0.506], ["Y", 0.9682, 0.6795, 0.4343], ["O", 0.81, 0.5559, 0.7469], ["Y", 0.0519, 0.3837, 0.4888], ["Y", 0.6107, 0.3548, 0.7533], ["Pr", 0.5946, 0.6389, 0.4248], ["O", 0.3768, 0.2858, 0.2755], ["Y", 0.0435, 0.634, 0.5704], ["Pr", 0.2121, 0.6667, 0.3461], ["O", 0.7942, 0.9046, 0.5557], ["O", 0.3526, 0.387, 0.5891], ["O", 0.2912, 0.1373, 0.3591], ["Pr", 0.4422, 0.6387, 0.5946], ["Y", 0.8284, 0.9678, 0.6351], ["O", 0.7734, 0.4735, 0.4299], ["O", 0.0053, 0.5407, 0.854], ["O", 0.3823, 0.0841, 0.6214], ["Y", 0.5543, 0.7106, 0.2907], ["H", 0.6866, 0.6306, 0.2169], ["H", 0.0326, 0.107, 0.1981], ["H", 0.4458, 0.7011, 0.1904], ["H", 0.4073, 0.3351, 0.2441], ["H", 0.5546, 0.5692, 0.8024], ["H", 0.411, 0.6517, 0.921], ["H", 0.0255, 0.5717, 0.8884], ["H", 0.294, 0.4605, 0.8491]]}, "structure_after_r2scan": {"lattice_angstrom": [[11.0, 0.0, 0.0], [-5.5, 9.526, 0.0], [0.0, 0.0, 26.524]], "sites_fractional": [["Mo", 0.2145, 0.6806, 0.0484], ["S", 0.8797, 0.3472, 0.9898], ["S", 0.8793, 0.3473, 0.108], ["Mo", 0.3794, 0.0137, 0.0485], ["S", 0.0469, 0.68, 0.9895], ["S", 0.0474, 0.6806, 0.107], ["Mo", 0.2133, 0.1806, 0.0481], ["S", 0.8801, 0.8477, 0.9894], ["S", 0.8798, 0.8477, 0.107], ["Mo", 0.3796, 0.514, 0.0481], ["S", 0.0465, 0.1818, 0.9895], ["S", 0.0471, 0.1813, 0.107], ["Mo", 0.5471, 0.8476, 0.0484], ["S", 0.2136, 0.5141, 0.9891], ["S", 0.2143, 0.5145, 0.1075], ["Mo", 0.5466, 0.3476, 0.0483], ["S", 0.2136, 0.014, 0.9891], ["S", 0.213, 0.0144, 0.1074], ["Mo", 0.7138, 0.6801, 0.0484], ["S", 0.38, 0.3476, 0.9891], ["S", 0.3796, 0.3472, 0.1071], ["Mo", 0.8798, 0.0146, 0.0483], ["S", 0.5473, 0.6805, 0.9897], ["S", 0.5471, 0.68, 0.1069], ["Mo", 0.7132, 0.1803, 0.0488], ["S", 0.3804, 0.8468, 0.9892], ["S", 0.3807, 0.8482, 0.1075], ["Mo", 0.8795, 0.5136, 0.0487], ["S", 0.5467, 0.1803, 0.9897], ["S", 0.5461, 0.1808, 0.1075], ["Mo", 0.0474, 0.8478, 0.048], ["S", 0.7138, 0.5138, 0.9894], ["S", 0.7128, 0.5134, 0.1075], ["Mo", 0.0469, 0.3486, 0.0488], ["S", 0.7133, 0.0144, 0.9894], ["S", 0.7135, 0.0138, 0.1076], ["O", 0.6385, 0.0993, 0.2477], ["Y", 0.301, 0.7147, 0.4774], ["O", 0.0596, 0.2701, 0.7412], ["Y", 0.1594, 0.0526, 0.291], ["O", 0.8786, 0.1854, 0.6391], ["O", 0.7887, 0.2175, 0.5051], ["O", 0.5638, 0.835, 0.656], ["O", 0.0726, 0.3966, 0.4029], ["O", 0.5471, 0.1836, 0.4009], ["O", 0.5419, 0.5676, 0.5147], ["O", 0.4693, 0.9773, 0.4739], ["Y", 0.9529, 0.0473, 0.7568], ["Y", 0.3223, 0.6865, 0.8221], ["O", 0.6767, 0.8855, 0.4435], ["O", 0.4164, 0.3312, 0.7038], ["O", 0.2293, 0.9321, 0.234], ["Y", 0.2928, 0.987, 0.7769], ["O", 0.9492, 0.771, 0.6078], ["Y", 0.1482, 0.9363, 0.6572], ["O", 0.0496, 0.0578, 0.6219], ["O", 0.7068, 0.6911, 0.2434], ["Pr", 0.8301, 0.3389, 0.3735], ["O", 0.5561, 0.5495, 0.3394], ["O", 0.8087, 0.7288, 0.3939], ["O", 0.3814, 0.3615, 0.4225], ["Y", 0.1097, 0.2899, 0.6081], ["Pr", 0.4959, 0.3223, 0.6221], ["O", 0.8847, 0.1088, 0.8249], ["O", 0.6333, 0.5946, 0.6309], ["O", 0.4004, 0.696, 0.4058], ["Y", 0.0141, 0.9752, 0.5311], ["O", 0.916, 0.5087, 0.6445], ["Y", 0.6701, 0.0833, 0.8048], ["O", 0.3996, 0.8115, 0.3102], ["O", 0.6018, 0.0801, 0.5854], ["Y", 0.2131, 0.6803, 0.6927], ["O", 0.0831, 0.5259, 0.756], ["Pr", 0.5473, 0.9547, 0.3876], ["O", 0.8153, 0.3116, 0.7917], ["O", 0.5382, 0.5442, 0.7706], ["Y", 0.6297, 0.2784, 0.483], ["O", 0.0189, 0.11, 0.3342], ["O", 0.8915, 0.7586, 0.499], ["O", 0.9639, 0.5887, 0.3581], ["O", 0.8647, 0.5631, 0.2295], ["Y", 0.7368, 0.644, 0.5543], ["O", 0.2353, 0.4972, 0.6578], ["O", 0.7027, 0.8739, 0.3238], ["O", 0.8188, 0.8496, 0.7084], ["O", 0.9084, 0.3137, 0.2877], ["O", 0.6462, 0.2671, 0.6804], ["Y", 0.8356, 0.6517, 0.6782], ["O", 0.9853, 0.0383, 0.2291], ["Y", 0.3716, 0.9726, 0.5594], ["Y", 0.8388, 0.0898, 0.2884], ["Y", 0.156, 0.2446, 0.3941], ["Y", 0.4831, 0.3158, 0.3522], ["O", 0.4596, 0.7522, 0.2164], ["Y", 0.9924, 0.6334, 0.7897], ["Y", 0.8601, 0.9461, 0.3932], ["O", 0.9846, 0.8332, 0.2963], ["O", 0.2044, 0.7969, 0.8181], ["O", 0.2211, 0.7837, 0.6161], ["Y", 0.7639, 0.3404, 0.2467], ["O", 0.3662, 0.6538, 0.7412], ["Y", 0.7961, 0.2952, 0.5892], ["Y", 0.5399, 0.0317, 0.669], ["Y", 0.0137, 0.3371, 0.8181], ["O", 0.7056, 0.4199, 0.5576], ["O", 0.437, 0.7978, 0.545], ["O", 0.708, 0.0391, 0.729], ["O", 0.0675, 0.6011, 0.494], ["O", 0.0601, 0.0543, 0.4417], ["O", 0.3835, 0.6577, 0.8989], ["Y", 0.5925, 0.7882, 0.7363], ["O", 0.2051, 0.7983, 0.4142], ["O", 0.0992, 0.223, 0.5265], ["O", 0.1794, 0.9196, 0.5198], ["O", 0.2554, 0.4422, 0.8204], ["Y", 0.4249, 0.9265, 0.2421], ["Pr", 0.8875, 0.34, 0.7072], ["O", 0.3474, 0.9118, 0.711], ["Y", 0.8034, 0.6297, 0.3203], ["Pr", 0.2914, 0.0362, 0.441], ["O", 0.021, 0.416, 0.5718], ["O", 0.5064, 0.1516, 0.7938], ["O", 0.7813, 0.1074, 0.3697], ["Y", 0.295, 0.4266, 0.7317], ["O", 0.0557, 0.7557, 0.7145], ["O", 0.265, 0.509, 0.4974], ["O", 0.1357, 0.034, 0.7572], ["Pr", 0.9813, 0.7942, 0.2152], ["Y", 0.6523, 0.9718, 0.5175], ["O", 0.6901, 0.3857, 0.314], ["O", 0.5422, 0.8514, 0.8096], ["O", 0.4163, 0.1986, 0.5145], ["Y", 0.3383, 0.3583, 0.5086], ["Y", 0.9545, 0.6705, 0.4387], ["O", 0.7949, 0.5309, 0.7472], ["Y", 0.0352, 0.3793, 0.4922], ["Y", 0.586, 0.3493, 0.7519], ["Pr", 0.5676, 0.6286, 0.4273], ["O", 0.3635, 0.2643, 0.2752], ["Y", 0.0362, 0.6371, 0.5759], ["Pr", 0.192, 0.6384, 0.3564], ["O", 0.7777, 0.894, 0.5593], ["O", 0.3381, 0.38, 0.5908], ["O", 0.2706, 0.1267, 0.3612], ["Pr", 0.4379, 0.6316, 0.6], ["Y", 0.8108, 0.9597, 0.6376], ["O", 0.7718, 0.4553, 0.4389], ["O", 0.0431, 0.5283, 0.8608], ["O", 0.3625, 0.0765, 0.6287], ["Y", 0.5392, 0.7023, 0.2908], ["H", 0.6857, 0.6084, 0.224], ["H", 0.0153, 0.0983, 0.1998], ["H", 0.5009, 0.7405, 0.1859], ["H", 0.4008, 0.3158, 0.2445], ["H", 0.5472, 0.571, 0.8056], ["H", 0.4835, 0.7208, 0.8985], ["H", 0.0753, 0.5769, 0.8927], ["H", 0.3084, 0.4463, 0.85]]}, "definitions": "The barrier for holes is the channel's valence edge less the insulator's, and that for electrons is the insulator's conduction edge less the channel's. By our own rule, the glass's valence edge passes over one filled level for every 20 anions, which in oxides usually puts it 0.2 to 0.7 eV under the highest, and with nitrogen can put it further. Its conduction edge passes over up to as many empty levels that are spread over fewer than ten atoms.", "run_times": ["r²SCAN and HSE06 on the channel in our DFT code, 2 runs (3 to 12 atoms): 8 to 30 s each on 16 vCPUs (AMD EPYC, Intel Xeon).", "melt, quench and vibrations of the glass with PET-MAD, 6 runs (100 atoms): 2,038 to 2,684 s each on 4 vCPUs (AMD EPYC).", "r²SCAN relaxation of the glass in our DFT code, 6 runs (100 atoms): 202 to 702 s each on 16 vCPUs (AMD EPYC).", "levels of the glass in our DFT code, once with HSE06 and twice with dielectric-dependent PBE0, 6 runs (100 atoms): 234 to 413 s each on 16 vCPUs (AMD EPYC, Intel Xeon).", "melt and quench of the film with PET-MAD, 16 runs (122 atoms): 1,255 to 2,001 s each on 4 vCPUs (AMD EPYC).", "relaxation of the sheet on the film with PET-MAD and D3, 16 runs (158 atoms): 314 to 650 s each on 4 vCPUs (AMD EPYC, Intel Xeon).", "r²SCAN+rVV10 relaxation of the stack in our DFT code, 15 runs (158 atoms): 95 to 262 s each on 16 vCPUs (AMD EPYC, Intel Xeon).", "r²SCAN+rVV10 relaxation of the stack in our DFT code, with no result as it stopped with an error, 2 runs: 25 to 27 s each on 16 vCPUs (AMD EPYC)."]}